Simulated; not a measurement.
{"formula": "Rb2GeSe3", "space_group": "C2/m", "property": "electric field gradients and quadrupole couplings", "method": {"name": "r²SCAN+rVV10", "program": "dft", "known_error": "In our tests on 74 crystals, 83 quadrupole couplings of various elements lay typically 10% from the measured ones, and within 25% four times in five, though small ones can be far off."}, "notes": ["The gradients are for atoms at rest. Vzz is the tensor's principal value of largest size. A coupling is the size of eQVzz/h, for the isotope's tabulated quadrupole moment Q (Stone, IAEA, INDC(NDS)-0833, 2021). A site's number counts its element's sites in the structure's order.", "The remaining notes are on the crystal's structure and ground state.", "The gap in r²SCAN+rVV10 is typically 20 to 30% too narrow, by our tests."], "structure": {"cell": {"a": 13.769, "b": 7.11, "c": 9.937, "beta": 124.15}, "sites": [["Rb", "4i", 0.0867, 0, 0.368], ["Rb", "4i", 0.3062, 0, 0.1795], ["Ge", "4i", 0.3801, 0, 0.8129], ["Se", "4g", 0, 0.2483, 0], ["Se", "4i", 0.1986, 0, 0.7725], ["Se", "4i", 0.3898, 0, 0.5894]], "relaxed_in": "r²SCAN+rVV10", "starting_structure": "a calculated one from the Materials Project"}, "values": {"sites": {"Rb1": {"Vzz_1e21_V_per_m2": 3.12, "asymmetry": 0.1, "Vzz_axis": "at 46° to its shortest bond (to Se)", "isotope": "87Rb", "quadrupole_coupling_size_MHz": 10.1, "highest_NQR_line_MHz": 5.04}, "Rb2": {"Vzz_1e21_V_per_m2": 3.24, "asymmetry": 0.2, "Vzz_axis": "at 65° to its shortest bond (to Se)", "isotope": "87Rb", "quadrupole_coupling_size_MHz": 10.5, "highest_NQR_line_MHz": 5.26}, "Ge": {"Vzz_1e21_V_per_m2": -8.04, "asymmetry": 0.72, "isotope": "73Ge", "quadrupole_coupling_size_MHz": 38.1, "highest_NQR_line_MHz": 6.07}, "Se1": {"Vzz_1e21_V_per_m2": -33.7, "asymmetry": 0.45}, "Se2": {"Vzz_1e21_V_per_m2": 38.9, "asymmetry": 0.14}, "Se3": {"Vzz_1e21_V_per_m2": 40.5, "asymmetry": 0.08}}}, "ground_state": {"method": "r²SCAN+rVV10", "program": "dft", "energy_above_hull_meV_per_atom": 0, "magnetic_order": "none"}, "run_times": {"this_property": ["r²SCAN+rVV10 single point with electric field gradients (12 atoms, 108 k-points): 15 s on 16 vCPUs (AMD EPYC)."]}}